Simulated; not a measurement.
{"material": "amorphous Ge₃₄Si₁₄S₄₀.₆Se₁₁.₄", "family": "chalcogenide glasses", "design": {"Ge": 34, "As": 0, "Sb": 0, "Si": 14, "Ga": 0, "chalcogens": {"S": 78, "Se": 22}}, "nominal_atomic_percent": {"Ge": 34, "Si": 14, "S": 40.56, "Se": 11.44}, "method": "A learned potential (a NEP fitted to r²SCAN-D3) cooled 16 melts of about 400 atoms from 1400 K at 0.5 K/ps in LAMMPS. The melts were cooled under 0.1 GPa, which was then released. The densities and neighbours are the potential's, at 300 K, over the 16 that stayed amorphous. The mean coordination counts an atom's neighbours, which lie within 1.18 times the sum of the covalent radii. The neighbours are counted in the same way. The rest are means over small cells, which the potential quenched faster. r²SCAN-D3 in the DFT code relaxed the atoms without spin, in a cell whose volume the potential had set, and HSE06 was run on the result. A gap lies between a cell's highest filled and lowest empty levels at Γ. The gap without tail states leaves about four orbitals per hundred atoms out of each band. The formation energy is from the elements' crystals, with no correction. The quench is many orders of magnitude faster than any real melt's, and the glass has no hydrogen or pores, so a deposited film may be denser or lighter. This composition may crystallise or unmix when it is really melted. In tests r²SCAN-D3 lowered the potential's resting cells by 20 to 75 meV/atom, so the potential's structures are approximate.", "check_against_measurements": {"summary": "This method's density was compared with 44 bulk chalcogenide glasses. It was 5% low on average and 12% low at worst, and a change between any two was off by 4.4% (root mean square). Between like glasses of one series it did no better than keeping the volume of an atom constant. The error follows the composition, for a reason that is unchecked. Ge–As–Se glasses with at most 25% Ge and at least 60% Se were 6 to 10% too light and GeS₂ 12%, while selenides with 33 to 40% Ge were within 2%, glasses with Ga within about 3%, and tellurides 0 to 5% too light. The number density is the same quantity over the known mean mass, so it has the same errors. No deposited film was compared, and nor was any gap, formation energy or coordination number.", "properties": {"density": {"bar": "met", "least_change_taken_as_resolved": "13%"}, "number density": {"bar": "met", "least_change_taken_as_resolved": "13%"}}}, "density_g_per_cm3": {"mean": 3.154, "standard_error": 0.014}, "atoms_per_nm3": {"mean": 37.489, "standard_error": 0.17}, "mean_coordination": {"mean": 2.924, "standard_error": 0.005}, "formation_energy_ev_per_atom": {"mean": -0.293, "standard_error": 0.003}, "r2scan_gap_ev": {"mean": 0.858, "standard_error": 0.139}, "r2scan_gap_without_tail_states_ev": {"mean": 1.85, "standard_error": 0.055}, "hse06_gap_ev": {"mean": 1.193, "standard_error": 0.191}, "hse06_gap_without_tail_states_ev": {"mean": 2.291, "standard_error": 0.061}, "each_glass_density_g_per_cm3": [3.138, 3.112, 3.152, 3.173, 3.048, 3.149, 3.15, 3.162, 3.073, 3.109, 3.106, 3.259, 3.186, 3.218, 3.21, 3.217], "neighbours": {"Ge": {"Ge": {"number": 1.935, "distance_angstrom": 2.525}, "Si": {"number": 0.021, "distance_angstrom": 2.404}, "S": {"number": 1.109, "distance_angstrom": 2.354}, "Se": {"number": 0.573, "distance_angstrom": 2.494}}, "Si": {"Ge": {"number": 0.05, "distance_angstrom": 2.404}, "Si": {"number": 0.02, "distance_angstrom": 2.57}, "S": {"number": 3.436, "distance_angstrom": 2.134}, "Se": {"number": 0.511, "distance_angstrom": 2.291}}, "S": {"Ge": {"number": 0.93, "distance_angstrom": 2.354}, "Si": {"number": 1.186, "distance_angstrom": 2.134}}, "Se": {"Ge": {"number": 1.704, "distance_angstrom": 2.494}, "Si": {"number": 0.626, "distance_angstrom": 2.291}}}, "small_cells": {"asked": 6, "relaxed": 6, "with_hse06": 6, "whose_relaxation_ended_early": 0, "with_crystalline_order": 0}, "run_times": ["a learned potential's quench at 0.5 K/ps in LAMMPS, 4 melts to a run, 4 runs (399 to 401 atoms): 5,073 to 5,360 s each on 4 vCPUs (Intel Xeon).", "a learned potential's quench of 6 small cells in LAMMPS (79 atoms): 214 s on 4 vCPUs (Intel Xeon).", "r²SCAN-D3 relaxation, 6 runs (78 to 79 atoms): 92 to 233 s each on 16 vCPUs (AMD EPYC, Intel Xeon).", "r²SCAN-D3 single point, 6 runs (78 to 79 atoms): 8 to 17 s each on 16 vCPUs (AMD EPYC, Intel Xeon).", "HSE06 single point, 6 runs (78 to 79 atoms): 40 to 47 s each on 16 vCPUs (Intel Xeon)."]}